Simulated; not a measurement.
{"what": "The passage of one Mg atom through graphene with no defect.", "series": ["Metals through graphene with no defect (the metal changes)", "Mg through openings in graphene (the opening changes)", "Mg through sheets with no defect (the sheet changes)"], "method": "Plane-wave PAW DFT in our DFT code, with a smooth cutoff about 390 eV, Gaussian smearing of 0.05 eV, a dipole correction and a search for lower electronic states at each minimum and top. Structures, and every value that names no other method, are from r²SCAN+rVV10 on a shifted 2×2 k-mesh, at its own lattice constant. The values of HSE06+rVV10, rev-vdW-DF2, RPBE are single points at those structures, and not their own minima or saddles. HSE06's rVV10 has our DFT code's own fitted damping. RPBE has no dispersion. Each value under energies includes the change that r²SCAN+rVV10 gave on a shifted 4×4 k-mesh. The periodic cell is neutral, with one guest, and the sheet free-standing, with no substrate, metal film or field. Energies are static, with no zero-point or thermal terms, and with collinear spin and no spin–orbit coupling.", "search": "The learned potential PET-MAD-S 1.6 proposed the structures: it dropped the atom on up to ten spots of each face (or of one, where they're alike) and put it at 16 random places in the sheet, all within 2.3 Å of the cell's middle, and relaxed 9 ways through, of which 2 had their minima relaxed in DFT. The minima and tops given here were then relaxed in r²SCAN+rVV10, with every atom free and the cell fixed, the tops by a climbing elastic band. The atom was also dropped on any of the usual sites that those lacked in r²SCAN+rVV10 itself. The path is the lowest over all those hops, which may be joined through copies by symmetry. Hops that looked far lower than the highest weren't climbed. No path was tried on which the atom stays behind in place of one of the sheet's, so a lower route may exist.", "lab_check": "The barriers are unchecked, as we found no measured one for a metal's passage through a known opening. Against related measurements, mostly on supported sheets or bulk crystals, r²SCAN+rVV10 missed two of our marks. Taking a top under the free atom's energy plus 0.3 eV as passable, it gave 4 of 5 reported outcomes (3 of them inferred with DFT's help), but not the only one that was blocked, Au at bilayer silica. For K on graphene it gave a binding 46% (0.46 eV) stronger, and a height just over 7% lower, than those on graphite, against marks of 25% and 7%. It met our marks on 6 bond lengths in graphene's holes (1.2% off on average; 4 are EXAFS fits of N-doped carbon powders) and on adatoms' sites and magnetism (5 of 6 right, but not Co's site).", "known_errors": "The search can miss a lower path or minimum. A second one, with other random starts and twice the effort, moved 5 of 58 random cases' barriers by over 0.1 eV: one down by 0.4 eV (53%), and four up by 8 to 14%. Another learned potential led DFT to a barrier over 0.1 eV lower in 2 of 27 (by 4 to 5%), and to such a deeper minimum in 1 of 28 (by 7% of its binding). Cells about twice as large moved 10 barriers by 0.05 eV on average (1.5% of their mean, but 45% of the smallest), and their binding energies by up to 7%, though the cases that depend most on the k-mesh weren't among them. In 4 cases VASP, on the same structures, differed by up to 0.02 eV in the barrier (at most 8%) and up to 0.13 eV in the binding energy (29% of that one).", "definitions": "A minimum counts if the guest has pulled none of the sheet's atoms from its place, or else only where no other was found. A landing is the lowest such one that an atom dropped from that side relaxed into, which can lie within the sheet, or at which the proposed paths stopped at over 0.5 Å from the middle on that side, if the way from there has the same top. A barrier is the path's top over that landing, so it leaves out the energy to get away again afterwards. The binding energy is the free atom's and the empty sheet's, less that of the deepest minimum that counts, which needn't lie on the path. A height is over the sheet's middle plane, as that lies about the atom. The solid metal is hcp Mg.", "empty_sheet": {"cell": "C72", "unstrained_lattice_constant_A": 2.455, "faces_are_alike": true, "widest_straight_channel_radius_to_the_nuclei_A": 1.42, "buckling_A": 0.02, "cell_moment_muB": {"r²SCAN+rVV10": 0.0, "HSE06+rVV10": 0.0, "rev-vdW-DF2": 0.0, "RPBE": 0.0}, "work_function_of_the_upper_face_eV": 4.26}, "free_atom_moment_muB": {"r²SCAN+rVV10": 0.0, "HSE06+rVV10": 0.0, "rev-vdW-DF2": 0.0, "RPBE": 0.0}, "energies": {"barrier_from_above_eV": {"r²SCAN+rVV10": 10.17, "HSE06+rVV10": 10.87, "rev-vdW-DF2": 10.05, "RPBE": 9.89}, "binding_energy_eV": {"r²SCAN+rVV10": 0.14, "HSE06+rVV10": 0.17, "rev-vdW-DF2": 0.15, "RPBE": -0.05}, "top_over_the_free_atom_eV": {"r²SCAN+rVV10": 10.03, "HSE06+rVV10": 10.7, "rev-vdW-DF2": 9.9, "RPBE": 9.94}, "deepest_minimum_over_the_solid_metal_eV": {"r²SCAN+rVV10": 1.67}, "top_over_the_solid_metal_eV": {"r²SCAN+rVV10": 11.84}}, "agreement": {"barrier_from_above": "The 4 functionals span 0.98 eV (10% of r²SCAN+rVV10's value), and agree on the sign.", "binding_energy": "The 4 functionals span 0.22 eV (157% of r²SCAN+rVV10's value), and differ in sign.", "top_over_the_free_atom": "The 4 functionals span 0.80 eV (8% of r²SCAN+rVV10's value), and agree on the sign."}, "rates": {"about": "log₁₀ of the passages a second of an atom at the upper landing, by Arrhenius's law with an assumed, and not calculated, attempt frequency of 10¹³ per second. It leaves out getting away on the far side, and the atom's leaving by easier ways.", "at_100_C": {"r²SCAN+rVV10": -124.4, "HSE06+rVV10": -133.8, "rev-vdW-DF2": -122.7, "RPBE": -120.6, "spread_in_decades": 13.2}, "at_400_C": {"r²SCAN+rVV10": -63.1, "HSE06+rVV10": -68.4, "rev-vdW-DF2": -62.2, "RPBE": -61.0, "spread_in_decades": 7.3}}, "landing_from_above": {"height_A": 3.64, "nearest_neighbours_A": {"C": [3.88, 3.89, 3.9, 3.91, 3.92, 3.93]}, "guest_hirshfeld_moment_muB": 0.0, "guest_bader_charge_e": 0.06, "largest_move_of_a_sheet_atom_A": 0.03, "cell_moment_muB": {"r²SCAN+rVV10": 0.0, "HSE06+rVV10": 0.0, "rev-vdW-DF2": 0.0, "RPBE": 0.0}, "work_function_of_the_upper_face_eV": 4.33}, "top_of_the_path": {"height_A": -0.89, "nearest_neighbours_A": {"C": [1.97, 1.98, 2.11, 2.12]}, "guest_hirshfeld_moment_muB": 0.0, "guest_bader_charge_e": 1.66, "sheet_bonds_opened": ["C–C from 1.42 to 3.17 Å", "C–C from 1.42 to 3.16 Å"], "largest_move_of_a_sheet_atom_A": 2.31, "cell_moment_muB": {"r²SCAN+rVV10": 0.0, "HSE06+rVV10": 0.0, "rev-vdW-DF2": 0.0, "RPBE": 0.0}, "work_function_of_the_upper_face_eV": 4.64, "energy_of_bending_the_sheet_alone_eV": 13.33}, "path": {"about": "From above to below, in r²SCAN+rVV10, without the finer mesh. Energies count from the landing from above, and the images' include the smearing's entropy.", "steps": [{"minimum_eV": 0.0, "height_A": 3.64, "nearest_neighbours_A": {"C": [3.88, 3.89, 3.9, 3.91, 3.92, 3.93]}}, {"hop": "climbed", "top_eV": 10.19, "images_height_A": [3.64, 3.35, 2.4, 1.53, 0.87, -0.89, -1.93, -3.28, -3.64], "images_eV": [0.0, 0.05, 0.95, 7.04, 8.72, 10.19, 3.7, 0.24, 0.0], "images_cell_moment_muB": [0, 0, 0, 0, 0, 0, 0, 0, 0]}, {"minimum_eV": 0.0, "height_A": -3.64, "nearest_neighbours_A": {"C": [3.88, 3.89, 3.9, 3.91, 3.92, 3.93]}}], "higher_paths_tops_eV": [11.02]}, "structures": {"about": "Cartesian positions in Å, from r²SCAN+rVV10, of the guest and of 24 of the sheet's atoms about its way.", "cell": [[14.728, 0.0, 0.0], [-7.364, 12.755, 0.0], [0.0, 0.0, 14.0]], "empty": ["C 0.00 1.42 0.00", "C 1.23 0.71 0.01", "C -1.23 3.54 0.00", "C 0.00 2.83 0.00", "C 2.45 -2.83 0.00", "C 1.23 -0.71 0.01", "C 2.45 -1.42 0.01", "C 2.45 1.42 0.01", "C 3.68 0.71 0.01", "C 1.23 3.54 0.00", "C 2.45 2.83 0.01", "C 3.68 -0.71 0.01", "C -3.68 0.71 0.00", "C -2.45 -2.83 0.00", "C -1.23 -3.54 0.00", "C -3.68 -0.71 0.00", "C -2.45 -1.42 0.00", "C -2.45 1.42 0.00", "C -1.23 0.71 0.00", "C -2.45 2.83 -0.01", "C 0.00 -2.83 0.01", "C 1.23 -3.54 0.00", "C -1.23 -0.71 0.00", "C 0.00 -1.42 0.01"], "landing_from_above": ["Mg -0.07 0.01 3.62", "C 0.00 1.42 -0.02", "C 1.23 0.71 -0.02", "C -1.23 3.54 -0.01", "C 0.00 2.83 -0.01", "C 2.45 -2.83 -0.01", "C 1.23 -0.71 -0.02", "C 2.46 -1.42 -0.01", "C 2.46 1.42 0.00", "C 3.68 0.71 0.01", "C 1.23 3.54 0.00", "C 2.45 2.83 0.01", "C 3.68 -0.71 0.00", "C -3.68 0.71 -0.01", "C -2.45 -2.83 -0.01", "C -1.23 -3.54 -0.01", "C -3.68 -0.71 -0.01", "C -2.45 -1.42 -0.01", "C -2.45 1.42 -0.01", "C -1.23 0.71 -0.02", "C -2.45 2.83 -0.01", "C 0.00 -2.83 -0.02", "C 1.23 -3.54 -0.02", "C -1.23 -0.71 -0.02", "C 0.00 -1.42 -0.02"], "top_of_the_path": ["Mg -0.34 0.01 -1.39", "C 0.13 1.44 -0.11", "C 1.31 0.74 0.20", "C -1.19 3.51 -0.35", "C 0.07 2.83 -0.12", "C 2.50 -2.85 0.30", "C 1.31 -0.74 0.19", "C 2.52 -1.43 0.37", "C 2.52 1.43 0.37", "C 3.74 0.71 0.48", "C 1.27 3.55 0.13", "C 2.50 2.85 0.31", "C 3.74 -0.71 0.48", "C -3.80 0.71 -0.51", "C -2.46 -2.84 -0.59", "C -1.19 -3.51 -0.36", "C -3.80 -0.72 -0.52", "C -2.70 -1.49 -1.07", "C -2.69 1.49 -1.06", "C -2.23 0.64 -2.08", "C -2.46 2.84 -0.58", "C 0.07 -2.83 -0.13", "C 1.27 -3.55 0.13", "C -2.23 -0.64 -2.07", "C 0.13 -1.44 -0.13"]}, "run_times": ["relaxation with r²SCAN+rVV10 in our DFT code (2 atoms): 4 s on 8 vCPUs (AMD EPYC).", "starting structures, relaxed by the learned potential PET-MAD-S 1.6 (72 atoms): 62 s on 4 vCPUs (AMD EPYC).", "r²SCAN+rVV10 relaxations in our DFT code, with searches for lower electronic states, 6 runs (72 to 73 atoms): 69 to 331 s each on 16 vCPUs (AMD EPYC).", "a search for resting places and paths, by the learned potential PET-MAD-S 1.6 (73 atoms): 605 s on 8 vCPUs (AMD EPYC).", "r²SCAN+rVV10 climbing elastic band in our DFT code, with a search for lower electronic states at its top, 2 runs (73 atoms): 540 to 611 s each on 16 vCPUs (AMD EPYC).", "single points in our DFT code, with searches for lower electronic states, by r²SCAN+rVV10, rev-vdW-DF2, RPBE, 4 runs (1 to 73 atoms): 50 to 947 s each on 16 vCPUs (AMD EPYC, Intel Xeon).", "HSE06+rVV10 single point in our DFT code, started from r²SCAN+rVV10's, with searches for lower electronic states, 3 runs (1 to 73 atoms): 14 to 34 s each on one H200.", "single points in our DFT code, with searches for lower electronic states, by r²SCAN+rVV10 (72 atoms): 108 s on 16 vCPUs (AMD EPYC).", "HSE06+rVV10 single point in our DFT code, started from r²SCAN+rVV10's, with searches for lower electronic states (72 atoms): 30 s on one H100.", "r²SCAN+rVV10 relaxation of the solid metal in our DFT code (2 atoms): 16 s on 8 vCPUs (AMD EPYC)."]}